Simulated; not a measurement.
{"formula": "Cs2NaGdBr6", "space_group": "Fm-3m", "property": "magnetic ground state among collinear orders", "method": {"name": "r²SCAN+rVV10", "program": "dft", "known_error": "On compounds whose moments are Gd's in our tests, it told rightly whether a magnet has a net moment or is an antiferromagnet in 74 of 88, and gave a net moment to 14 of the 68 antiferromagnets. Its competing phases and elements may have used any of our builds. Put on one zero, their energies agreed within 0.13 meV per atom in nine of ten, but about one magnetic run in fifty ended in another state."}, "notes": ["The moments are spins alone, and a site's is that within a sphere whose radius is about 0.4 of its atom's shortest bond.", "The gap of a halide in r²SCAN+rVV10 is typically 25 to 35% too narrow, by our tests."], "caution": "Some of these results are doubtful; see the notes after them.", "structure": {"cell": {"a": 11.261}, "sites": [["Cs", "8c", 0.25, 0.25, 0.25], ["Na", "4a", 0, 0, 0], ["Gd", "4b", 0.5, 0.5, 0.5], ["Br", "24e", 0.2519, 0, 0]], "relaxed_in": "r²SCAN+rVV10", "starting_structure": "a calculated one from the Open Quantum Materials Database"}, "values": {"magnetic_order": "ferromagnetic", "kind_of_order_is_decided_in_this_method": false, "net_moment_μB_per_formula_unit": 7.0, "magnetisation_T": 0.23, "site_moments_μB": {"Gd": 6.96}, "list_of_orders": [{"order": "spins opposed in 2/3 of the Gd–Gd pairs at 7.96 Å", "energy_meV_per_magnetic_atom": -0.1}, {"order": "spins opposed in half of the Gd–Gd pairs at 7.96 Å", "energy_meV_per_magnetic_atom": -0.1}, {"order": "parallel spins", "energy_meV_per_magnetic_atom": 0}]}, "ground_state": {"method": "r²SCAN+rVV10", "program": "dft", "energy_above_hull_meV_per_atom": 0}, "notes_on_the_results": {"notes": ["By their coarse meshes of k-points, the list's energies can be several meV off.", "The magnetic order is undecided, since the lowest states are too close to rank with confidence. One of them has opposed spins and no net moment, and the values are for another. The spins lie 8.0 Å or more apart and hardly couple, so they would be paramagnetic at all but the lowest temperatures.", "No state is clearly lower than this one, of those found from three collinear starts. The list's distances and energies, per Gd, are from rougher runs with fewer k-points, on the structure relaxed from parallel spins. With the full k-points, and relaxed only where that promised a gain, the best other state lies 0.1 meV per Gd lower. That is so slight that parallel spins are shown by convention."]}}